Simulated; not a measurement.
{"formula": "B", "space_group": "R-3m", "property": "point defect", "of": {"defect": "interstitial Li"}, "method": {"name": "r²SCAN supercell at one k-point, searched from several starting structures in PBEsol, corrected for its size, and set against HSE06's band edges", "program": "VASP 6.6.1, with our DFT code for the band edges and the permittivity, and pydefect 0.10.1 for the correction", "known_error": "This sort of defect wasn't checked systematically, but donors' levels deeper than 0.1 eV were 0.4 eV from measured ones on average, and anion vacancies' 0.6 eV; formation energies were 0.5 eV off for Schottky and Frenkel pairs, nearly all in halides, and a like calculation of neutral oxygen vacancies was 0.8 eV off."}, "notes": ["Charges from +1 to −1 were calculated, in a supercell of 96 atoms whose images lie 9.8 Å apart. There, at one mean-value k-point, away from Γ, VASP relaxed seven defect structures with PBEsol, and then, with r²SCAN, the best at each charge that the defect held. A relaxation stops, often at its first step in the second functional, once it is predicted to gain under 4 meV more in the first or 8 meV in the second, and that gain is counted. One that runs out of steps may have up to 50 meV left. The size correction (after Kumagai and Oba) uses a static permittivity of 7.4 to 10.1 by axis.", "Only the nearest neighbours are listed, so longer bonds may be left out.", "The remaining notes are on the crystal's structure and ground state.", "The gap in r²SCAN is typically 20 to 30% too narrow, by our tests."], "caution": "Some of these results are doubtful; see the notes after them.", "structure": {"cell": {"a": 4.899, "c": 12.514}, "sites": [["B", "18h", 0.1185, 0.8815, 0.3914], ["B", "18h", 0.1371, 0.8629, 0.1424]], "relaxed_in": "r²SCAN", "starting_structure": "a measured one from the Crystallography Open Database"}, "values": {"host_band_gap_eV": 2.1, "stable_charges": [1, 0], "further_charges_may_be_stable": true, "transition_levels": [{"charges": "+1/0", "above_valence_band_eV": null, "below_conduction_band_eV": null}], "formation_energy_with_fermi_level_at_valence_band_top_eV": {"+1": 0.41, "0": null}, "formation_energy_with_fermi_level_in_mid_gap_eV": 1.46, "growth_for_these_energies": {"favours_the_defect": "most", "chemical_potentials_from_elements_at_0_K_eV": {"Li": -1.37}, "in_equilibrium_with": ["solid LiB₁₅ (structure by analogy)"]}}, "ground_state": {"method": "r²SCAN", "program": "our DFT code", "energy_above_hull_meV_per_atom": 0, "magnetic_order": "none"}, "notes_on_the_results": {"notes": ["Aligned by the mean electrostatic potential, HSE06's valence-band top lies 0.36 eV below r²SCAN's, and its conduction-band bottom 0.14 eV above r²SCAN's, whose gap is 1.61 eV with the supercell's settings. Unless it is said below, a deep level stays put while those edges move, so its depth changes by that edge's shift.", "The level (+1/0) isn't settled: at a charge of 0, no state was found that holds its electron, but with a calculated band mass of 1.6 free-electron masses that would be bound too tightly for a hydrogen-like model. It isn't known whether the defect can turn negative.", "At a charge of +1, it has 18 B at 2.18 to 2.59 Å.", "From its element at 0 K, whatever else that would form, it costs 1.37 eV less.", "These further numbers aren't settled. With a calculated band mass of 1.6 free-electron masses, a hydrogen-like model would bind the electron at a charge of 0 by roughly 0.27 eV, though it doesn't hold for so tight an orbit.", "These numbers aren't settled, and are only for information. With the Fermi level at the valence-band top, the formation energy came out at 2.26 eV or less at a charge of 0. A bound isn't a run's energy, but that of the next charge with a weakly bound carrier added.", "The remaining notes are on the crystal's structure and ground state.", "Learned potentials relaxed some other structures of this formula and put them higher, and DFT didn't calculate them, so one may still be lower."]}, "run_times": {"this_property": ["Our DFT code, r²SCAN single point (12 atoms, 5×5×5 k-mesh): 3 s on 4 vCPUs (AMD EPYC).", "Our DFT code, HSE06 single point with band energies (12 atoms, 5×5×5 k-mesh, bands at 5 k-points): 15 s on 16 vCPUs (AMD EPYC).", "Our DFT code, r²SCAN single point with band energies (12 atoms, 6×6×6 k-mesh, bands at 4 k-points): 8 s on 4 vCPUs (Intel Xeon).", "Our DFT code, r²SCAN DFPT Γ-point phonons, permittivity and Born charges with their ground state (12 atoms, 6×6×6 k-mesh, 6×6×6 k-mesh for the density and further k-points of its own for the field's response): 7 s on 16 vCPUs (AMD EPYC).", "pydefect, finite-size charge corrections, 7 runs: 2 to 3 s each on 4 vCPUs (Intel Xeon), summing to 16 s.", "Its runs, timed or not, include those on the perfect crystal, and any on an element, but not those behind its hull of competing phases."]}}